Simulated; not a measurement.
{"formula": "Hf2GaBi3", "space_group": "P-4m2", "property": "electric field gradients and quadrupole couplings", "method": {"name": "r²SCAN", "program": "dft", "known_error": "In our tests on 74 crystals, 83 quadrupole couplings of various elements lay typically 10% from the measured ones, and within 25% four times in five, though small ones can be far off."}, "notes": ["The gradients are for atoms at rest. Vzz is the tensor's principal value of largest size. A coupling is the size of eQVzz/h, for the isotope's tabulated quadrupole moment Q (Stone, IAEA, INDC(NDS)-0833, 2021, and for Bi arXiv:2503.19488). A site's number counts its element's sites in the structure's order. The gradients are calculated with harder PAW data than usual, which can change the gradients at elements other than Bi by about a tenth.", "Spin–orbit coupling is left out, which can move the gradients at and beside Hf and Bi. In our tests it moved some heavy elements' by next to nothing, and Bi's in Bi₂Se₃ by over half."], "caution": "Some of these results are doubtful; see the notes after them.", "structure": {"cell": {"a": 4.044, "c": 8.834}, "sites": [["Hf", "2g", 0, 0.5, 0.2583], ["Ga", "1a", 0, 0, 0], ["Bi", "1b", 0.5, 0.5, 0], ["Bi", "2g", 0, 0.5, 0.6193]], "relaxed_in": "r²SCAN", "starting_structure": "a calculated one from the Alexandria database"}, "values": {"sites": {"Hf": {"Vzz_1e21_V_per_m2": -4.42, "asymmetry": 0.9, "isotope": "177Hf", "quadrupole_coupling_size_MHz": 360, "highest_NQR_line_MHz": 70.4}, "Ga": {"Vzz_1e21_V_per_m2": -10.9, "asymmetry": 0.0, "isotope": "69Ga", "quadrupole_coupling_size_MHz": 45.0, "highest_NQR_line_MHz": 22.5}, "Bi1": {"Vzz_1e21_V_per_m2": -48.7, "asymmetry": 0.0, "Vzz_axis": "along c", "isotope": "209Bi", "quadrupole_coupling_size_MHz": 497, "highest_NQR_line_MHz": 82.9}, "Bi2": {"Vzz_1e21_V_per_m2": 18.3, "asymmetry": 0.24, "Vzz_axis": "along c (towards a neighbouring Hf)", "isotope": "209Bi", "quadrupole_coupling_size_MHz": 187, "highest_NQR_line_MHz": 31.0}}}, "ground_state": {"method": "r²SCAN", "program": "dft", "energy_above_hull_meV_per_atom": 85, "magnetic_order": "none"}, "notes_on_the_results": {"notes": ["By Löwdin's projections, Bi1's p orbital along the axis of Vzz holds 1.26 electrons, and the two across it 1.00 each on average; Bi2's p orbital along the axis of Vzz holds 1.11 electrons, and the two across it 1.17 each on average. These counts move charge from anions to cations, so they compare only between sites with like neighbours, and to about 0.03 electron. In our tests such counts followed large changes of a gradient, but not always those of about 10%.", "At Hf and Ga, a coarser mesh of k-points may change the gradient by up to a quarter, or by 0.04 × 10²¹ V/m² where it is small.", "Where the asymmetry is near 1, Vzz's sign and axis say little.", "The remaining notes are on the crystal's structure and ground state.", "Spin–orbit coupling takes the ground state's density of states at the Fermi level from 0.41 to 0.32 per eV per atom."]}, "run_times": {"this_property": ["r²SCAN single point with electric field gradients (6 atoms, 2,700 k-points, 800 eV cutoff): 51 s on 16 vCPUs (AMD EPYC).", "r²SCAN single point with electric field gradients (6 atoms, 1,210 k-points, 800 eV cutoff): 76 s on 4 vCPUs (AMD EPYC).", "r²SCAN single point (6 atoms, 576 k-points): 45 s on 4 vCPUs (Intel Xeon).", "Together these used 22 vCPU-minutes."]}}